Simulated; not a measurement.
{"formula": "As2OS2", "space_group": "P1", "property": "orbital make-up of the electronic states", "method": {"name": "r²SCAN+rVV10, with Löwdin's projections of the states", "program": "our DFT code", "known_error": "In our tests on 61 crystals, our DFT code and VASP agreed within 0.05 eV on a centre and 1 point on a share nine times in ten, but another choice of orbitals often changes a share by 10 to 60% of itself, and typically moves a centre by 0.1 eV, or by 0.3 for an early metal's d and 0.7 for a metal's p."}, "notes": ["Our DFT code projects the states on free atoms' orbitals, made orthogonal by Löwdin's method, and our own script averages over energy, so counts and shares are approximate.", "A shell's centre is the mean energy of the middle 80% of its filled states, over all its element's atoms, and its marks are the means around their 10% and 90% points. Its count includes its share of the bonds, so a formally empty shell has one too.", "What a shell has below the lowest energy that is counted, as in the 2s bands of N, O and F, is left out, so its count can be short.", "Energies are from the valence-band top, and states are counted down to −12 eV, or −17 for As 4s. A shell may have gaps between its marks, so its centre is a mean and needn't be a level. Weight in a distant band can pull a mark far out, and the centre too.", "The shares of the highest filled and the lowest empty state are means over any states that are degenerate with them. Those within 0.3 eV can differ, since a flatter band nearby can outweigh that state.", "The rest of the states lies in shells that aren't named, such as most elements' outer s, or in no orbital, as between the atoms.", "The remaining notes are on the crystal's structure and ground state.", "The gap in r²SCAN+rVV10 is typically 20 to 30% too narrow, by our tests."], "caution": "The crystal's structure or ground state is in some doubt; see the notes after the results.", "structure": {"cell": {"a": 4.366, "b": 5.495, "c": 9.51, "alpha": 64.83, "beta": 88.56, "gamma": 90.78}, "sites": [["As", "1a", 0, 0, 0], ["As", "1a", 0.0965, 0.1688, 0.4786], ["As", "1a", 0.6151, 0.3401, 0.215], ["As", "1a", 0.7988, 0.5123, 0.6938], ["O", "1a", 0.2179, 0.308, 0.2747], ["O", "1a", 0.7067, 0.206, 0.4188], ["S", "1a", 0.109, 0.4476, 0.9024], ["S", "1a", 0.168, 0.5624, 0.5065], ["S", "1a", 0.6249, 0.9457, 0.1869], ["S", "1a", 0.6912, 0.063, 0.7906]], "relaxed_in": "r²SCAN+rVV10", "starting_structure": "a calculated one from the Alexandria database"}, "values": {"filled_shells": {"As 4s": {"electrons_per_atom": 1.7, "centre_eV": -9.47, "lower_mark_eV": -14.7, "upper_mark_eV": -1.9}, "As 4p": {"electrons_per_atom": 2.1, "centre_eV": -3.98, "lower_mark_eV": -7.0, "upper_mark_eV": -1.3}, "O 2p": {"electrons_per_atom": 4.8, "centre_eV": -4.48, "lower_mark_eV": -8.7, "upper_mark_eV": -2.0}, "S 3p": {"electrons_per_atom": 4.4, "centre_eV": -2.55, "lower_mark_eV": -6.1, "upper_mark_eV": -0.6}}, "shares_within_0.3_eV_of_the_valence_band_top_percent": {"S 3p": 61, "As 4p": 16, "As 4s": 11, "O 2p": 10, "the rest": 2}, "shares_within_0.3_eV_of_the_conduction_band_bottom_percent": {"As 4p": 56, "S 3p": 22, "As 4s": 7, "O 2p": 2, "the rest": 13}, "shares_of_the_highest_filled_state_percent": {"S 3p": 51, "As 4p": 19, "O 2p": 16, "As 4s": 12, "the rest": 2}, "shares_of_the_lowest_empty_state_percent": {"As 4p": 56, "S 3p": 23, "As 4s": 7, "O 2p": 1, "the rest": 13}}, "ground_state": {"method": "r²SCAN+rVV10", "program": "our DFT code", "energy_above_hull_meV_per_atom": 52, "magnetic_order": "none"}, "repeats": [{"of": "the analysis of the shells", "report": ["Our own script projected VASP's r²SCAN+rVV10 states of our DFT code's structure on free atoms' orbitals, made orthogonal by Löwdin's method, so counts and shares are approximate.", "Filled states per atom, of the shells that this analysis covers, with their centre, and in brackets their mean energies around the 10% and the 90% mark: As 4s, 1.7 electrons at −9.52 eV (−14.71 to −1.95); As 4p, 2.1 electrons at −3.98 eV (−7.01 to −1.31); O 2p, 4.8 electrons at −4.47 eV (−8.66 to −1.98); S 3p, 4.4 electrons at −2.54 eV (−6.05 to −0.60).", "Energies are from the valence-band top, and states are counted down to −12 eV, or −17 for As 4s. A shell may have gaps between its marks, and a little weight in a distant band can pull either one far out."]}, {"of": "the analysis of the band edges", "report": ["Our own script projected VASP's r²SCAN+rVV10 states of our DFT code's structure on free atoms' orbitals, made orthogonal by Löwdin's method, so counts and shares are approximate.", "States within 0.3 eV of the valence-band top: 61% S 3p, 16% As 4p, 11% As 4s and 10% O 2p. The highest filled state itself is 51% S 3p, 19% As 4p, 16% O 2p and 11% As 4s.", "States within 0.3 eV of the conduction-band bottom: 56% As 4p, 23% S 3p, 7% As 4s, 2% O 2p and 13% in other orbitals. The lowest empty state itself is 56% As 4p, 23% S 3p, 7% As 4s, 1% O 2p and 13% in other orbitals.", "The analysis covers only As 4s, As 4p, O 2p and S 3p, so any other shell counts among the other orbitals, however large its part."]}], "notes_on_the_results": {"notes": ["The remaining notes are on the crystal's structure and ground state.", "The crystal's relaxation moved far from the starting structure."]}, "run_times": {"this_property": ["Our DFT code, r²SCAN+rVV10 single point with density of states (10 atoms, 90 k-points, 910-point k-mesh for the density of states): 50 s on 16 vCPUs (AMD EPYC)."]}}